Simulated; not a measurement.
{"step": "SiCl3N(CH3)2* → N(CH3)2* + SiCl3*", "face": "TaSi₂(10-12)", "about": "Part of a network of reactions for the thermal atomic layer deposition of TaSi2 on itself. The slab was cut from the crystal at rev-vdW-DF2's lattice (a = 4.800, c = 6.586 Å), and is 7.6 Å thick, with its lowest 52% of atoms held and Si outermost. In rev-vdW-DF2 it had the lowest surface energy of 24 endings of 6 low-index faces that aren't polar, each in its smallest cell, at chemical potentials midway between those of the film's equilibria with its two neighbouring solids. In rev-vdW-DF2's tests of this slab with Cl, CO and an adatom, a finer k-mesh than the energies' moved an energy of adsorption by up to 0.009 eV (0.6%), a wider cell (where the site was the same) by 0.01 eV (0.7%), and more held layers by 0.06 eV (3.8%), where the percentages are of those energies' mean size.", "method": "Plane-wave PAW DFT in our DFT code. rev-vdW-DF2 made the structures and vibrations, from starts that learned potentials proposed, and r²SCAN+rVV10, optB88-vdW and RPBE are single points on those structures. optB88-vdW is close kin to rev-vdW-DF2, so their agreement shows little, and RPBE has no dispersion, so it binds large fragments too weakly. A star marks what is adsorbed. Each fragment is alone in its cell on a clean face, where a film that grows is crowded and rough. Energies are electronic, with no zero-point energy unless they say so. The slab is Ta27Si60, with its lowest 45 atoms held, in a cell of 1.53 nm² by 25 Å, with a dipole correction. Its k-mesh is 2×2 shifted for structures and 3×3 shifted for energies, which are extrapolated from a Gaussian smearing of 0.2 eV. Each energy had a search for lower electronic states. rev-vdW-DF2's also tested for a magnet, and the other methods have spin only where it found one. Wavenumbers are with the slab held still, so by the reduced mass the stretch of a bond to one of its atoms is too low, by up to about half where that atom is much the lighter. Reactants and products are each at their lowest found, and apart, from runs that aren't among those timed here. For a metal complex that any cycle doses, a whole silane, H2, O2, O3 and N2O, that is only among the forms in which it lands from the gas. Free molecules and solids were relaxed in rev-vdW-DF2 too, in cells and meshes of their own, and each method has one cutoff for them and the slab. Atoms count as bonded within 1.22 times the sum of their covalent radii plus 0.1 Å, and hollows of different stacking aren't told apart.", "search": "The learned potential PET-MAD began 36 scans and 80 guesses with the bonds half made, and refined the lowest, which it also tried at 24 other places. Another learned potential climbed from 32 copies of the lowest tops. DFT tried 1 of the lowest paths, and a lower one may exist. Moves between sites and conformers are taken to be faster than the step. One calculator jumped between all these structures, which is the likely cause of any warning on its trajectory's energy.", "known_errors": ["Against 15 barriers of small molecules on Ru, Rh, Ir and NiAl, derived from measurements (three are those of functionals that match molecular beams, one of them RPBE), the mean absolute error was 0.41 eV (46% of the mean size) in rev-vdW-DF2, 0.50 (55%) in r²SCAN+rVV10, 0.35 (39%) in optB88-vdW and 0.16 (18%) in RPBE. On average rev-vdW-DF2 put the 7 from the gas 0.56 eV (77%) too low, the 5 splittings on the surface 0.29 eV (31%) too low and the 3 recombinations 0.28 eV (22%) too high. In rev-vdW-DF2, 29 differences between them of over 0.2 eV (0.87 on average) were 58% off, and 86% had the right sign. So rev-vdW-DF2 missed our pass mark (0.2 eV and 25%, with differences under 50% off and 85% right in sign). RPBE met it. Trends between faces are barely tested. No measured case had a halogen, a precursor or a large ligand, or was on Mo or a silicide.", "A random 162 steps were searched again on PET-MAD alone, about three times as hard and from another seed. In rev-vdW-DF2 its top was over 0.1 eV lower (about 14% of a typical barrier) in 24, and that much higher in 11. Only 10 of the lower ones were converged saddles that lead to the products, and those were at most 0.5 eV lower.", "As a test of the program alone, VASP made r²SCAN+rVV10 single points on the same structures for 1099 steps of smaller fragments without spin. Its barriers differed from our DFT code's by a mean 0.004 eV (0.6% of their mean size), and by at most 0.03."], "outcome": "The top is a saddle that was converged on DFT's forces, with a negative curvature along its mode. DFT relaxations from its two sides gave the structures before and after it. Those could stop at 0.05 eV/Å, so either may be a shelf and no true minimum.", "top_above_the_reactants_eV": {"rev-vdW-DF2": 1.18, "r²SCAN+rVV10": 1.41, "optB88-vdW": 1.26, "RPBE": 1.64, "range": "0.46 eV, 34% of their mean size (0.23 eV without RPBE)"}, "top_above_the_free_molecule_eV": {"rev-vdW-DF2": 0.45, "r²SCAN+rVV10": 0.65, "optB88-vdW": 0.41, "RPBE": 2.03, "range": "1.62 eV, 183% of their mean size (0.24 eV without RPBE)", "signs": "agree"}, "reaction_energy_eV": {"rev-vdW-DF2": -0.87, "r²SCAN+rVV10": -0.88, "optB88-vdW": -0.77, "RPBE": -0.55, "range": "0.33 eV, 43% of their mean size (0.11 eV without RPBE)", "signs": "agree"}, "rates": {"about": "By transition-state theory, at kT/h over the highest in free energy of the top and the two sides, with no tunnelling, diffusion or count of equivalent paths. Where two fragments meet, a constant is per site, and is to be multiplied by both coverages. The adsorbate's atoms vibrate harmonically on a rigid slab, with imaginary modes and those under 50 cm⁻¹ raised to that, which understates the entropy of what is loosely bound.", "°C": [200, 300, 400], "forward": {"rev-vdW-DF2_zero_point_change_to_the_top_eV": -0.06, "rev-vdW-DF2_prefactor_over_the_top_at_300_°C_per_s": "1.0e+12", "log10_rate_constant_per_s": {"rev-vdW-DF2": [0.0, 2.2, 3.7], "r²SCAN+rVV10": [-2.4, 0.2, 2.0], "optB88-vdW": [-0.8, 1.5, 3.1], "RPBE": [-4.8, -1.8, 0.3], "range": [4.8, 4.0, 3.4], "range_without_RPBE": [2.4, 2.0, 1.7]}}, "backward": {"rev-vdW-DF2_zero_point_change_to_the_top_eV": -0.05, "rev-vdW-DF2_prefactor_over_the_top_at_300_°C_per_s": "5.7e+12", "log10_rate_constant_per_s": {"rev-vdW-DF2": [-8.6, -4.9, -2.2], "r²SCAN+rVV10": [-11.1, -6.9, -4.0], "optB88-vdW": [-8.4, -4.7, -2.1], "RPBE": [-10.1, -6.1, -3.3], "range": [2.7, 2.2, 1.9], "range_without_RPBE": [2.7, 2.2, 1.9]}}, "from_the_gas": {"about": "Of an ideal gas that is trapped at every collision, and then either leaves or takes this step, on 15 sites a nm².", "collisions_per_site_and_s_at_10_Pa": [6000.0, 5500.0, 5100.0], "log10_chance_per_collision": {"rev-vdW-DF2": [-10.6, -9.7, -8.9], "r²SCAN+rVV10": [-12.8, -11.5, -10.5], "optB88-vdW": [-10.2, -9.3, -8.7], "RPBE": [-27.4, -23.5, -20.8], "range": [17.2, 14.2, 12.1], "range_without_RPBE": [2.6, 2.2, 1.8]}}}, "in_rev-vdW-DF2": {"apart": {"SiCl3N(CH3)2*": "no bond to the slab", "N(CH3)2*": "N to 1 Si and 1 Ta", "SiCl3*": "Si to 1 Ta"}, "along_the_path": {"before": {"eV_against_the_top_on_the_structures_mesh": -1.11, "parting_N5–Si10_Å": 1.74, "bonded": "no bond to the slab"}, "top": {"eV_against_the_top_on_the_structures_mesh": 0.0, "parting_N5–Si10_Å": 2.43, "bonded": "N to 1 Si; Si to 1 Si; Cl to 1 Ta"}, "after": {"eV_against_the_top_on_the_structures_mesh": -0.63, "parting_N5–Si10_Å": 3.19, "bonded": "N to 2 Si; Si to 1 Si; Cl to 1 Ta"}}, "at_the_top": {"bonds_to_the_slab_Å": {"N5–Si(s)": [1.85], "Si10–Si(s)": [2.46], "Cl13–Ta(s)": [2.7]}, "own_bonds_Å": {"C1–N5": 1.45, "N5–C6": 1.46, "Si10–Cl11": 2.1, "Si10–Cl12": 2.13, "Si10–Cl13": 2.22}, "bader_charge_e": -1.08, "bader_charges_e": {"C1": 0.33, "N5": -1.36, "C6": 0.31, "Si10": 1.71, "Cl11": -0.72, "Cl12": -0.73, "Cl13": -0.7}, "work_function_eV": {"clean": 4.94, "with_it": 5.0}, "d_band_centre_of_the_bonded_atoms_when_clean_eV": 0.62, "largest_move_of_a_slab_atom_Å": 0.32, "wavenumbers_cm-1": "110i 35 51 62 85 95 127 153 163 183 194 222 226 252 259 270 287 356 419 478 503 905 1031 1055 1100 1139 1215 1378 1398 1405 1416 1424 1441 2848 2854 2935 2950 2997 3006", "structure_Å": "C1 0.00 0.00 2.28; H2 -0.24 -1.05 2.03; H3 -0.78 0.63 1.83; H4 -0.04 0.11 3.38; N5 1.32 0.38 1.81; C6 2.36 -0.51 2.33; H7 2.32 -1.51 1.85; H8 2.24 -0.63 3.41; H9 3.36 -0.08 2.14; Si10 2.10 2.63 2.27; Cl11 2.13 2.04 4.29; Cl12 3.13 4.49 2.51; Cl13 0.02 3.35 2.02; Si(s) 1.74 1.29 0.25; Ta(s) 0.05 3.20 -0.67"}}, "notes": ["SiCl3N(CH3)2* is taken as it lands from the gas, with no full bond from its Si to the slab. A form with one may be much lower, and may be the one in which it lands on another face.", "In RPBE the reactant lies above the free molecule at this structure, so that method's rates here mean little."], "run_times": ["a search for a fragment's poses with the learned potential PET-MAD (100 atoms): 619 s on 16 vCPUs (AMD EPYC).", "a search for a step's saddles with the learned potential PET-MAD (100 atoms): 4,154 s on 16 vCPUs (AMD EPYC).", "rev-vdW-DF2 search for a saddle and its ends in our DFT code, with the learned potential PET-MAD choosing the steps (100 atoms): 667 s on 16 vCPUs (AMD EPYC).", "rev-vdW-DF2 relaxation of a slab in our DFT code (87 atoms): 36 s on 16 vCPUs (AMD EPYC).", "rev-vdW-DF2 single point on a slab in our DFT code, with a search for lower electronic states, 3 runs (87 to 100 atoms): 24 to 494 s each on 16 vCPUs (AMD EPYC, Intel Xeon).", "r²SCAN+rVV10 single point on a slab in our DFT code, with a search for lower electronic states, 2 runs (87 to 100 atoms): 135 to 233 s each on 16 vCPUs (AMD EPYC).", "optB88-vdW single point on a slab in our DFT code, with a search for lower electronic states, 2 runs (87 to 100 atoms): 43 to 88 s each on 16 vCPUs (AMD EPYC).", "RPBE single point on a slab in our DFT code, with a search for lower electronic states, 2 runs (87 to 100 atoms): 48 to 81 s each on 16 vCPUs (AMD EPYC).", "searches for saddles and their ends with a learned potential, and not DFT (100 atoms): 23 s on one shared H100.", "rev-vdW-DF2 force constants of an adsorbate by finite differences in our DFT code, 3 runs (100 atoms): 611 to 1,797 s each on 16 vCPUs (AMD EPYC, Intel Xeon)."]}